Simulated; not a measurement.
{"formula": "Pd3InAl", "space_group": "P2_1/m", "property": "Bader charges", "method": {"name": "r²SCAN, with Bader's analysis of the density", "program": "our DFT code", "known_error": "In our tests on over 100 crystals, our DFT code's and VASP's mean charges of an element differed by 0.01 e in the median, and by about 0.3 e at most, in perchlorates, where our DFT code's match a calculation with all the electrons."}, "notes": ["Sites are numbered by element in the order of the structure's list, and are given only where an element's atoms differ by 0.05 e or more.", "A Bader charge is not an oxidation state: in a salt it's usually smaller, and in an alloy it also counts how the atoms share the space.", "Our own script averages the atoms' charges, and gives any maximum of the density on a bond between two like atoms of a non-metal or metalloid to those atoms.", "Electrons between the atoms, as in an electride, count as an atom's unless the density has a maximum there."], "values": {"mean_charges_e": {"Pd": -0.84, "In": 0.71, "Al": 1.81}, "charges_of_unlike_sites_e": {"Pd1": -0.68, "Pd2": -0.92}, "mean_basin_volumes_Å3": {"Pd": 19.6, "In": 16.2, "Al": 7.2}}, "structure": {"cell": {"a": 4.257, "b": 5.542, "c": 7.013, "beta": 97.28}, "sites": [["Pd", "2e", 0.2323, 0.25, 0.4224], ["Pd", "4f", 0.3072, 0.5081, 0.8052], ["In", "2e", 0.7757, 0.25, 0.6507], ["Al", "2e", 0.1633, 0.25, 0.0699]], "relaxed_in": "r²SCAN", "starting_structure": "a calculated one from the Alexandria database"}, "ground_state": {"method": "r²SCAN", "program": "our DFT code", "energy_above_hull_meV_per_atom": 102, "magnetic_order": "none"}, "run_times": {"this_property": ["Our DFT code, r²SCAN single point with Bader charges (10 atoms, 540 k-points): 20 s on 16 vCPUs (Intel Xeon)."]}}